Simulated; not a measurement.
{"material": "amorphous In₇₉Ga₂₁ oxide", "family": "amorphous oxide semiconductors", "design": {"base": "In", "second": "Ga", "second_percent": 21, "third": null, "third_percent": 0, "fourth": null, "fourth_percent": 0}, "nominal_atomic_percent": {"Ga": 8.4, "In": 31.6, "O": 60.0}, "method": "One cell of this glass, which learned potentials quenched from the melt and DFT then relaxed. One cell's values scatter about the glass's. Springs kept the hot anions from pairing. So fast a quench leaves more disorder than a real glass has, and the composition may really crystallise or unmix. VASP then calculated the cells in r²SCAN+rVV10 at one k-point, without spin. A cell counts as relaxed if no force is over 0.15 eV/Å. A learned potential proposes how the ions follow a strain or a field, and directions in which it slides are pinned. That can leave one cell's modulus a fifth too high. The moduli are Voigt's averages, an upper bound. Neighbours are counted within 1.32 times the cation's usual distance to its three nearest anions, and their means are over the cations. The mean bond length averages each kind of bond's median. The formation energy is from the elements' crystals and molecules, whose runs had their own cutoff and k-meshes, with no correction. The electrons' responses are plain r²SCAN's. ε∞ is from our DFT code, by perturbation theory on a 3×3×3 mesh, with the cells as VASP had relaxed them. The ions' part of κ is VASP's, with Born charges from a finite field at one k-point. The spectrum is VASP's, of independent electrons on a 3×3×3 mesh, with the empty bands raised by HSE06's shift. Tauc's line is fitted where α is 30,000 to 200,000 per cm, and no gap is given where it ends well below the cells' lowest transitions. The index is at 633 nm, from our DFT code's ε∞, with that spectrum's dispersion.", "check_against_measurements": {"summary": "Against measurements on dense films and bulk glasses of oxides and oxynitrides, this method's mean error, and its root-mean-square error in a change, were: density 1% low and 5% (45 cases); Young's modulus 18% low and 21% (29 cases); index 1% high and 3% (34 cases); dielectric constant κ 3% low and 37% (76 cases); Tauc gap 13% low and 23% (31 cases, and 1 with no value). Over amorphous materials of all sorts, they were 1% high and 2% for 50 bond lengths, and 1% high and 13% for 53 coordination numbers. No formation energy or thermal conductivity was compared. Those cases had ε∞ from VASP's finite field at one k-point, so the index and κ with our DFT code's ε∞ haven't been compared with measurements.", "properties": {"density": {"bar": "met", "least_change_taken_as_resolved": "12%"}, "Young's modulus": {"bar": "missed, with an error in a change of 21% (23% among films), against a bar of 11% and 64% for predicting no change", "least_change_taken_as_resolved": "26%"}, "refractive index": {"bar": "missed, with an error in a change of 4.1% among films, against a bar of 3.5% and 19% for predicting no change", "least_change_taken_as_resolved": "7%"}, "dielectric constant κ": {"bar": "missed, with an error in a change of 37% (45% among films), against a bar of 15% and 90% for predicting no change", "least_change_taken_as_resolved": "57%"}, "mean bond length": {"bar": "missed, with an error in a change of 2.7% among films, against a bar of 2% and 22% for predicting no change", "least_change_taken_as_resolved": "4%"}, "mean coordination number": {"bar": "missed, with an error in a change of 13% (15% among films), against a bar of 10% and 69% for predicting no change", "least_change_taken_as_resolved": "17%"}}}, "atoms_in_the_cell": {"Ga": 8, "In": 32, "O": 60}, "density_g_per_cm3": 6.768, "youngs_modulus_gpa": 109.516, "mean_coordination": 5.45, "mean_bond_length_angstrom": 2.115, "formation_energy_ev_per_atom": -1.836, "static_dielectric_constant": 17.591, "refractive_index": 2.189, "bulk_modulus_gpa": 106.476, "shear_modulus_gpa": 41.216, "electronic_dielectric_constant": 4.486, "hse06_gap_between_levels_at_gamma_ev": 2.216, "failures": [], "structure_from_the_learned_potential": {"cubic_cell_side_angstrom": 10.874, "positions_angstrom": {"Ga": [[6.228, 9.828, 5.913], [1.959, 5.729, 0.02], [0.698, 8.746, 5.009], [3.768, 7.388, 5.861], [10.016, 6.332, 8.409], [10.111, 5.345, 1.5], [7.249, 6.233, 0.333], [4.642, 5.068, 1.921]], "In": [[0.424, 8.407, 0.442], [0.75, 0.138, 2.745], [6.834, 2.277, 5.789], [1.764, 7.801, 8.359], [9.307, 6.01, 5.035], [8.828, 8.371, 2.813], [3.44, 9.934, 3.916], [7.063, 9.129, 10.804], [6.311, 0.318, 2.779], [5.04, 1.496, 10.775], [2.24, 2.953, 1.458], [9.23, 0.7, 0.602], [5.891, 7.791, 3.295], [6.959, 7.055, 7.799], [1.933, 6.284, 3.485], [4.193, 2.232, 7.627], [3.565, 2.483, 4.345], [7.563, 3.488, 2.352], [9.97, 9.558, 8.1], [10.676, 3.311, 9.692], [7.472, 0.412, 8.309], [4.522, 9.583, 8.76], [9.001, 0.322, 4.627], [10.76, 3.15, 3.715], [1.802, 0.398, 10.151], [1.014, 0.994, 6.594], [3.566, 8.48, 0.989], [9.558, 3.41, 6.774], [5.984, 5.075, 5.153], [1.806, 4.462, 6.765], [7.491, 3.699, 9.409], [4.478, 5.022, 9.461]], "O": [[6.092, 10.842, 9.848], [8.857, 2.274, 10.2], [0.007, 7.136, 4.203], [5.44, 6.598, 6.304], [3.259, 1.179, 0.764], [2.22, 9.163, 10.162], [7.74, 7.215, 4.22], [5.519, 2.839, 9.314], [0.834, 5.978, 7.802], [7.878, 2.378, 7.61], [3.543, 0.595, 8.791], [1.863, 7.087, 1.299], [7.12, 7.616, 1.568], [1.662, 2.004, 3.279], [7.918, 4.343, 5.632], [0.474, 8.703, 6.817], [7.73, 7.338, 9.802], [3.244, 4.47, 0.413], [7.534, 1.859, 3.924], [8.908, 6.924, 7.023], [5.042, 9.497, 2.302], [5.06, 8.423, 10.409], [0.107, 10.426, 0.723], [0.48, 2.922, 7.761], [8.344, 4.748, 0.614], [0.22, 5.136, 10.719], [4.631, 0.774, 4.034], [10.845, 4.481, 5.433], [2.935, 5.667, 5.353], [0.903, 4.673, 2.42], [6.368, 9.085, 7.621], [2.468, 8.094, 4.588], [4.154, 6.776, 2.565], [7.236, 10.026, 4.361], [0.838, 2.133, 0.108], [5.844, 0.651, 6.754], [9.887, 7.211, 1.438], [8.687, 10.54, 6.717], [10.197, 9.66, 3.809], [2.229, 9.641, 2.244], [6.352, 5.234, 8.557], [2.972, 6.534, 9.612], [1.526, 10.574, 4.916], [3.443, 8.434, 7.363], [3.617, 3.856, 2.865], [4.934, 8.794, 5.003], [0.55, 0.185, 8.429], [10.24, 1.806, 5.42], [5.055, 3.292, 5.784], [9.293, 4.62, 8.612], [8.695, 10.217, 9.688], [6.15, 4.844, 3.112], [10.628, 7.874, 9.354], [9.255, 4.531, 3.045], [2.57, 2.31, 6.147], [9.882, 1.429, 2.6], [6.482, 1.939, 1.395], [5.68, 5.256, 0.383], [7.969, 10.172, 1.623], [3.23, 3.966, 8.212]]}}, "structure_relaxed_by_dft": {"cubic_cell_side_angstrom": 10.84, "positions_angstrom": {"Ga": [[6.263, 9.796, 5.922], [1.957, 5.708, 0.001], [0.708, 8.712, 4.973], [3.763, 7.374, 5.837], [9.968, 6.313, 8.423], [10.083, 5.329, 1.498], [7.257, 6.207, 0.345], [4.647, 5.05, 1.909]], "In": [[0.451, 8.391, 0.457], [0.753, 0.148, 2.729], [6.807, 2.275, 5.776], [1.745, 7.784, 8.321], [9.292, 5.989, 5.038], [8.809, 8.339, 2.812], [3.437, 9.921, 3.897], [7.037, 9.092, 10.773], [6.296, 0.326, 2.76], [5.012, 1.517, 10.759], [2.214, 2.962, 1.455], [9.198, 0.692, 0.594], [5.882, 7.801, 3.309], [6.934, 7.04, 7.787], [1.954, 6.23, 3.476], [4.177, 2.213, 7.588], [3.55, 2.507, 4.334], [7.579, 3.456, 2.347], [9.88, 9.497, 8.05], [10.623, 3.297, 9.664], [7.415, 0.44, 8.323], [4.473, 9.546, 8.757], [8.97, 0.314, 4.606], [10.729, 3.139, 3.716], [1.776, 0.404, 10.115], [1.025, 0.961, 6.599], [3.576, 8.435, 0.988], [9.533, 3.381, 6.753], [5.981, 5.074, 5.123], [1.798, 4.436, 6.755], [7.455, 3.69, 9.38], [4.471, 5.013, 9.416]], "O": [[6.028, 10.803, 9.845], [8.805, 2.249, 10.158], [0.019, 7.095, 4.177], [5.447, 6.605, 6.266], [3.226, 1.194, 0.763], [2.252, 9.144, 10.119], [7.718, 7.171, 4.218], [5.504, 2.815, 9.265], [0.819, 5.962, 7.769], [7.851, 2.369, 7.59], [3.475, 0.588, 8.727], [1.876, 7.05, 1.303], [7.103, 7.587, 1.577], [1.659, 2.002, 3.272], [7.902, 4.33, 5.624], [0.473, 8.712, 6.783], [7.758, 7.294, 9.77], [3.255, 4.446, 0.396], [7.507, 1.844, 3.917], [8.892, 6.952, 7.014], [5.034, 9.483, 2.272], [5.064, 8.342, 10.367], [0.11, 10.4, 0.715], [0.482, 2.893, 7.751], [8.352, 4.708, 0.616], [0.21, 5.136, 10.65], [4.618, 0.806, 3.989], [10.833, 4.46, 5.42], [2.936, 5.639, 5.352], [0.893, 4.646, 2.384], [6.332, 9.055, 7.642], [2.474, 8.061, 4.55], [4.17, 6.762, 2.559], [7.22, 9.96, 4.314], [0.805, 2.128, 0.128], [5.799, 0.657, 6.741], [9.864, 7.197, 1.429], [8.565, 10.479, 6.674], [10.178, 9.631, 3.786], [2.222, 9.606, 2.22], [6.328, 5.209, 8.495], [2.972, 6.525, 9.56], [1.541, 10.546, 4.894], [3.422, 8.418, 7.334], [3.543, 3.926, 2.891], [4.926, 8.804, 5.002], [0.49, 0.166, 8.422], [10.214, 1.776, 5.416], [5.034, 3.3, 5.764], [9.243, 4.597, 8.578], [8.641, 10.174, 9.657], [6.142, 4.782, 3.094], [10.607, 7.867, 9.338], [9.228, 4.536, 3.069], [2.552, 2.301, 6.125], [9.835, 1.445, 2.59], [6.468, 1.943, 1.382], [5.693, 5.212, 0.365], [7.95, 10.144, 1.62], [3.218, 3.946, 8.193]]}}, "run_times": ["melt and quench on the learned potential PET-MAD-S 1.6, 4 runs (100 atoms): 2,100 to 4,160 s each on 16 vCPUs (AMD EPYC, Intel Xeon).", "r²SCAN response to a field in our DFT code, 4 runs (100 atoms): 27 to 30 s each on one H100."]}